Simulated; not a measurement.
{"formula": "K4Si23", "space_group": "Pm-3n", "property": "sound speeds, the Debye temperature, and rough estimates of the thermal conductivity", "method": {"name": "Christoffel's equation for sound, starting from the crystal as relaxed in rVV10", "program": "VASP 6.6.1", "run_in": "rVV10", "by_quantity": ["Debye temperature, longitudinal speed of sound, transverse speed of sound: rVV10, from the elastic constants"], "in_general": "The elastic constants, from strained cells in the ground state's own method, give the speeds and the Debye temperature. Cahill's model gives the conductivity of a glass, and Slack's formula a rough one for the crystal, with no scattering calculated and the anharmonicity guessed from Poisson's ratio. In our test on 51 measured crystals, with r²SCAN's elastic constants, Slack's was typically off by a factor of 2.6, either way. The ground state's own program gives the stresses. Our own scripts fit the elastic constants to them, and apply the published formulas."}, "values": {"longitudinal_sound_speed_of_a_polycrystal_in_km/s": 7.47, "shear_sound_speed_of_a_polycrystal_in_km/s": 4.54, "Debye_mean_of_the_sound_speeds_in_km/s": 5.01, "highest_sound_speed_in_any_direction_in_km/s": 7.61, "lowest_sound_speed_in_any_direction_in_km/s": 4.29, "acoustic_impedance_of_a_polycrystal_in_MRayl": 17.8, "Debye_temperature_from_the_elastic_constants_in_K": 543, "least_lattice_thermal_conductivity_at_300_K_by_Cahill's_model_in_W/(m_K)": 1.02, "lattice_thermal_conductivity_at_300_K_by_Slack's_formula_in_W/(m_K)": null}, "structure": {"cell": {"a": 10.384}, "sites": [["K", "2a", 0, 0, 0], ["K", "6c", 0.25, 0, 0.5], ["Si", "6d", 0.25, 0.5, 0], ["Si", "16i", 0.1849, 0.1849, 0.1849], ["Si", "24k", 0, 0.1185, 0.3067]], "relaxed_in": "rVV10", "starting_structure": "a calculated one from the Materials Project"}, "notes_on_the_results": {"notes": ["Sound, from the elastic constants by VASP's rVV10: in a polycrystal 7.47 km/s lengthwise and 4.54 in shear, from a bulk modulus of 67.2 GPa, a shear modulus of 49.1 GPa and a density of 2.38 g/cm³. Its acoustic impedance is 17.8 MRayl.", "The three waves' speeds in km/s are 7.27, 4.72 and 4.72 along a. Over all directions they range from 4.29 to 7.61.", "Debye temperature: 543 K, from a mean speed of 5.01 km/s, which is over the single crystal's directions and weights the slowest waves most.", "Cahill's model gives 1.02 W/(m K) at 300 K for the conductivity that its lattice would have as a glass, which is roughly the least that it could have.", "In rVV10 it is a metal, whose electrons carry and scatter heat, so Slack's estimate is left out."]}, "run_times": {"this_calculation": ["The learned potential PET-OMat, finite-difference Hessian to precondition DFT's relaxation, 2 runs (54 atoms): 12 to 13 s each on 4 vCPUs (Intel Xeon).", "VASP, rVV10 relaxation in a fixed cell for the elastic constants, 2 runs (54 atoms, 6×6×6 k-mesh): 74 min (4 steps) and 76 min (5 steps) on 32 vCPUs.", "Together these used 80 vCPU-hours."]}}